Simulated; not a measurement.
{"material": "amorphous SiO₂/largely crystalline HfO₂ with an oxide layer of 75% Lu and 25% Al", "family": "dipole layers between amorphous silica and largely crystalline hafnia", "design": {"dopant": "Al", "codopant": "Lu", "share": 75}, "added_cations_1e14_per_cm2": {"Al": 1.81, "Lu": 5.44}, "method": "Learned potentials made this structure. NEP89 quenched the two films, and PET-MAD relaxed them, and then, with every mass set to 25 u, melted the middle of the stack at 5000 K, held it at 3200 K for 4.5 ps, cooled it to 1400 K in 9 ps and then to 100 K, and relaxed it. r²SCAN at 500 eV (PAW, Γ point, dipole correction) then relaxed it for up to 12 steps, towards 0.12 eV/Å. Atoms tagged 0 stayed where the potentials put them, and those tagged 2 moved as one body. The undoped stacks' and crystalline oxides' values were calculated beforehand in the DFT code, with the same PAW files. A threshold shift is the vacuum step of a blank, which is the same stack with a layer of HfO₂, less this stack's.", "check_against_measurements": "This method missed its check: for six elements, differences between mean shifts were 0.32 V off, where 0.25 was allowed and predicting no change gives 0.44. That supports a large change's direction, and not its size. The other quantities are unchecked. Measured with Al alone, in other stacks: +40 mV for each 10¹⁴/cm² (Suarez-Segovia et al., IEEE Electron Device Letters), and +0.12 V for 0.56 nm of its oxide (Zheng et al., IEEE Transactions on Electron Devices, 2022). No measured shift was compared for Lu.", "limits": "There is no silicon channel, gate metal or fixed charge, and the layer was put at the interface by hand. The potentials have no explicit long-range electrostatics. PET-MAD's energies favour large dipoles more than r²SCAN's do, so it probably exaggerates differences between layers. The slab's free faces can set its gap. The melt's height is fixed by an assumed volume for each oxide, which the added thickness mostly repeats.", "note": "This is one small glass. Its step scatters from glass to glass by 0.6 to 1.2 V, depending on the layer, so only the mean of many is a prediction. A state's shares are as the DFT code divides it among the atoms, and another division would give other shares.", "zero_of_the_shifts": "The blank only adds HfO₂ to HfO₂, which should shift nothing, yet its vacuum step lies 0.26 ± 0.05 V from that of the stack with no layer, for an unknown cause. So the zero of these shifts is unsure by about that much, and those from the blank were mostly more negative than the measured ones. This layer's mean shift is negative from the blank and positive from the stack with no layer, so the calculation doesn't show which way it moves a threshold.", "threshold_shift_of_all_cells_V": {"mean": -0.116, "standard_error": 0.075, "cells": 128, "mean_from_the_stack_with_no_layer": 0.149}, "r2SCAN": {"vacuum_step_hafnia_less_silica_eV": -1.027, "slab_gap_eV": 3.945, "highest_filled_state_shares": {"O": 0.91, "Si": 0.04, "Hf": 0.0, "Lu": 0.05, "Al": 0.0}, "lowest_empty_state_shares": {"O": 0.48, "Si": 0.01, "Hf": 0.49, "Lu": 0.01, "Al": 0.0}, "threshold_shift_V": -0.581, "largest_force_left_eV_per_angstrom": 0.063, "dopants": {"Al": {"effective_coordination_number": 3.99, "oxygen_bond_angstrom": 1.767, "share_of_its_oxygens_on_Si": 0.14, "share_of_its_oxygens_on_Hf": 0.71}, "Lu": {"effective_coordination_number": 5.38, "oxygen_bond_angstrom": 2.228, "share_of_its_oxygens_on_Si": 0.65, "share_of_its_oxygens_on_Hf": 0.48}}, "Si_O_Si_bridges": 39, "oxygens_on_one_Si": 18, "O_O_bonds": 0}, "structure_from_the_learned_potentials": {"cell_angstrom": [10.5, 10.5, 29.0], "elements": "O O O Si O Si O Si O O O Si Si O Si O Si O O Si O O O Si Si O O O Si Si O Si O Si O Si O Si O Si O O Si O Si O O O O Si O O O O O O O O O O Si O Si O Si O O O O O Si O Hf Hf O Hf O O O O O O Hf O Hf Hf O Hf O Hf O O O O O Hf Hf Hf O O Hf O Hf O O O O Hf Hf O O O Hf O O O Hf O O Hf O O O Hf O O O O O O Hf O Hf O O O Hf O O Hf O O Hf O Lu Lu Lu O O O O Lu O Al O Lu O O O Lu Al O O O", "tags": "11101001101000111110100100000011100101010110010010110101001111001000111022211212212212111122111211121212112121212212112221222121211121221212122111111111111111111111", "positions_angstrom": [[2.895, 5.724, 10.076], [4.468, 0.028, 12.69], [4.641, 0.356, 9.965], [3.048, 6.274, 8.546], [5.427, 6.521, 10.515], [3.704, 4.766, 6.081], [3.866, 1.414, 7.591], [4.962, 0.982, 11.474], [1.376, 9.213, 12.859], [5.513, 8.206, 5.466], [9.353, 7.621, 13.912], [8.765, 9.824, 6.399], [5.03, 0.634, 8.408], [2.208, 0.648, 5.642], [1.601, 8.194, 11.604], [3.143, 7.745, 11.582], [3.935, 6.373, 11.18], [0.521, 6.996, 11.95], [8.504, 1.558, 9.88], [8.962, 6.721, 6.59], [5.092, 9.383, 16.786], [8.94, 5.704, 7.87], [10.147, 10.12, 5.554], [3.026, 5.058, 13.704], [7.987, 1.631, 8.385], [7.657, 6.452, 5.619], [0.04, 3.918, 9.027], [5.44, 9.821, 7.516], [5.764, 9.775, 5.909], [8.961, 4.293, 8.666], [4.183, 2.416, 11.602], [8.29, 8.669, 10.543], [0.506, 0.976, 9.628], [3.611, 1.467, 5.991], [2.461, 5.691, 5.478], [5.139, 8.577, 15.342], [8.666, 0.412, 7.588], [8.261, 4.353, 14.26], [1.766, 6.825, 7.724], [0.429, 9.891, 9.14], [6.324, 6.992, 7.663], [8.07, 4.453, 9.976], [2.594, 2.609, 11.857], [6.371, 1.542, 8.458], [6.106, 6.777, 6.058], [8.432, 9.747, 11.761], [8.414, 3.063, 7.736], [5.112, 5.533, 5.655], [1.326, 9.119, 10.286], [1.471, 6.856, 6.116], [6.862, 8.484, 9.724], [9.494, 9.172, 9.503], [4.819, 0.511, 5.314], [1.96, 2.975, 10.418], [8.879, 8.308, 6.995], [1.98, 1.174, 12.362], [3.632, 4.993, 7.701], [3.628, 3.132, 5.668], [3.742, 8.756, 14.586], [9.176, 5.204, 13.092], [9.472, 6.725, 12.536], [3.826, 4.409, 15.031], [1.202, 9.896, 6.061], [1.726, 8.403, 5.581], [5.724, 7.418, 9.138], [1.096, 9.805, 7.665], [4.09, 7.516, 8.744], [7.354, 10.024, 5.582], [7.421, 3.306, 13.403], [6.515, 1.26, 11.798], [0.421, 2.66, 10.039], [10.402, 6.494, 5.848], [4.217, 9.455, 23.252], [9.474, 9.45, 23.264], [5.364, 0.702, 23.686], [3.214, 9.794, 19.536], [1.888, 4.372, 19.999], [0.438, 2.45, 21.867], [1.678, 1.753, 14.828], [5.689, 5.954, 21.867], [5.36, 4.205, 23.681], [7.406, 8.81, 17.704], [4.213, 5.952, 23.251], [8.22, 2.45, 21.681], [2.857, 0.006, 13.983], [1.555, 0.702, 22.149], [10.145, 2.261, 19.107], [0.466, 7.946, 18.314], [7.088, 6.142, 17.748], [8.027, 5.909, 19.524], [0.44, 9.452, 21.869], [8.215, 5.954, 21.68], [1.756, 2.644, 17.464], [6.835, 7.685, 19.982], [1.447, 5.997, 18.056], [1.55, 7.701, 22.145], [3.069, 2.704, 15.905], [5.548, 1.009, 17.04], [10.119, 7.613, 16.512], [2.924, 0.707, 23.625], [0.717, 0.777, 18.234], [0.117, 7.696, 23.679], [2.98, 6.159, 19.502], [5.359, 7.702, 23.682], [4.485, 5.795, 18.205], [7.439, 0.666, 19.943], [8.178, 0.702, 23.642], [5.661, 7.693, 18.095], [4.214, 2.452, 23.254], [1.726, 0.647, 19.982], [2.963, 5.949, 21.662], [9.333, 4.584, 18.828], [1.551, 4.2, 22.147], [2.969, 9.463, 21.664], [1.895, 9.504, 17.984], [5.695, 9.455, 21.872], [8.178, 2.537, 19.524], [7.385, 2.212, 17.702], [2.92, 4.203, 23.62], [9.472, 2.448, 23.264], [0.435, 5.949, 21.864], [9.893, 1.131, 16.572], [8.174, 7.703, 23.637], [6.805, 4.203, 22.163], [0.117, 4.199, 23.682], [7.044, 4.157, 20.041], [2.967, 2.45, 21.663], [4.097, 5.576, 12.578], [2.921, 7.704, 23.614], [1.232, 9.856, 15.256], [8.173, 9.29, 19.491], [9.386, 7.451, 19.448], [9.469, 5.948, 23.263], [9.939, 9.812, 18.726], [8.174, 4.201, 23.637], [8.224, 9.46, 21.681], [0.715, 4.081, 18.507], [0.121, 0.699, 23.684], [1.711, 7.717, 20.005], [6.809, 0.703, 22.166], [4.582, 0.457, 18.752], [5.694, 2.452, 21.873], [6.804, 7.703, 22.164], [7.051, 1.015, 15.526], [7.307, 0.158, 13.516], [10.382, 0.424, 11.914], [0.868, 7.834, 14.724], [6.568, 8.854, 14.57], [4.81, 2.913, 16.996], [4.159, 7.991, 19.403], [2.019, 6.139, 14.282], [5.588, 4.942, 16.483], [8.994, 3.472, 15.445], [8.368, 2.005, 16.205], [2.344, 3.754, 12.987], [8.011, 7.442, 15.773], [4.051, 0.997, 15.491], [10.127, 2.56, 11.477], [9.482, 0.673, 13.817], [7.935, 2.974, 11.38], [0.214, 0.778, 15.07], [7.379, 5.465, 15.098], [5.421, 7.096, 16.021], [8.556, 7.223, 11.289]]}, "structure_after_r2SCAN": {"cell_angstrom": [10.5, 10.5, 29.0], "elements": "O O O Si O Si O Si O O O Si Si O Si O Si O O Si O O O Si Si O O O Si Si O Si O Si O Si O Si O Si O O Si O Si O O O O Si O O O O O O O O O O Si O Si O Si O O O O O Si O Hf Hf O Hf O O O O O O Hf O Hf Hf O Hf O Hf O O O O O Hf Hf Hf O O Hf O Hf O O O O Hf Hf O O O Hf O O O Hf O O Hf O O O Hf O O O O O O Hf O Hf O O O Hf O O Hf O O Hf O Lu Lu Lu O O O O Lu O Al O Lu O O O Lu Al O O O", "tags": "11101001101000111110100100000011100101010110010010110101001111001000111022211212212212111122111211121212112121212212112221222121211121221212122111111111111111111111", "positions_angstrom": [[2.92, 5.741, 10.08], [4.556, 0.097, 12.671], [4.65, 0.355, 9.961], [3.048, 6.274, 8.546], [5.482, 6.564, 10.48], [3.704, 4.766, 6.081], [3.866, 1.414, 7.591], [4.999, 1.037, 11.432], [1.409, 9.264, 12.766], [5.513, 8.206, 5.466], [9.447, 7.684, 13.784], [8.765, 9.824, 6.399], [5.03, 0.634, 8.408], [2.208, 0.648, 5.642], [1.668, 8.253, 11.519], [3.212, 7.822, 11.506], [3.985, 6.435, 11.129], [0.581, 7.049, 11.796], [8.528, 1.578, 9.875], [8.962, 6.721, 6.59], [5.178, 9.548, 16.609], [8.94, 5.704, 7.87], [10.147, 10.12, 5.554], [3.112, 5.159, 13.641], [7.987, 1.631, 8.385], [7.657, 6.452, 5.619], [0.04, 3.918, 9.027], [5.44, 9.821, 7.516], [5.764, 9.775, 5.909], [8.961, 4.293, 8.666], [4.226, 2.469, 11.538], [8.288, 8.73, 10.5], [0.554, 1.046, 9.58], [3.611, 1.467, 5.991], [2.461, 5.691, 5.478], [5.167, 8.671, 15.208], [8.666, 0.412, 7.588], [8.312, 4.508, 14.132], [1.766, 6.825, 7.724], [0.457, 9.958, 9.125], [6.324, 6.992, 7.663], [8.065, 4.479, 9.964], [2.646, 2.669, 11.824], [6.371, 1.542, 8.458], [6.106, 6.777, 6.058], [8.414, 9.777, 11.74], [8.414, 3.063, 7.736], [5.112, 5.533, 5.655], [1.397, 9.192, 10.219], [1.471, 6.856, 6.116], [6.868, 8.553, 9.673], [9.525, 9.264, 9.52], [4.819, 0.511, 5.314], [1.99, 3.066, 10.411], [8.879, 8.308, 6.995], [2.025, 1.229, 12.308], [3.632, 4.993, 7.701], [3.628, 3.132, 5.668], [3.737, 8.822, 14.51], [9.23, 5.274, 12.935], [9.548, 6.791, 12.405], [3.95, 4.613, 14.97], [1.202, 9.896, 6.061], [1.726, 8.403, 5.581], [5.735, 7.459, 9.112], [1.096, 9.805, 7.665], [4.09, 7.516, 8.744], [7.354, 10.024, 5.582], [7.36, 3.491, 13.358], [6.55, 1.35, 11.734], [0.465, 2.7, 10.033], [10.402, 6.494, 5.848], [4.432, 9.791, 23.054], [9.689, 9.786, 23.066], [5.579, 1.038, 23.488], [3.362, 10.051, 19.353], [2.03, 4.69, 19.808], [0.653, 2.786, 21.669], [1.771, 1.851, 14.774], [5.904, 6.29, 21.668], [5.575, 4.54, 23.483], [7.536, 9.141, 17.522], [4.428, 6.287, 23.053], [8.435, 2.786, 21.483], [2.912, 0.121, 13.935], [1.77, 1.038, 21.951], [10.321, 2.598, 18.931], [0.63, 8.282, 18.144], [7.286, 6.452, 17.564], [8.241, 6.24, 19.336], [0.656, 9.787, 21.67], [8.43, 6.289, 21.482], [1.911, 2.937, 17.288], [7.019, 8.0, 19.794], [1.657, 6.328, 17.858], [1.765, 8.036, 21.947], [3.201, 2.874, 15.733], [5.678, 1.177, 16.866], [10.211, 7.822, 16.399], [3.139, 1.042, 23.426], [0.89, 1.107, 18.076], [0.332, 8.032, 23.481], [3.157, 6.452, 19.323], [5.574, 8.038, 23.484], [4.705, 5.997, 18.142], [7.629, 1.003, 19.745], [8.393, 1.038, 23.444], [5.825, 7.961, 17.941], [4.429, 2.787, 23.055], [1.93, 0.967, 19.794], [3.178, 6.284, 21.464], [9.527, 4.926, 18.604], [1.766, 4.536, 21.948], [3.184, 9.798, 21.466], [2.061, 9.835, 17.783], [5.91, 9.79, 21.674], [8.355, 2.872, 19.314], [7.522, 2.559, 17.503], [3.135, 4.539, 23.422], [9.687, 2.783, 23.065], [0.65, 6.285, 21.665], [9.994, 1.348, 16.448], [8.39, 8.038, 23.439], [7.02, 4.538, 21.965], [0.332, 4.534, 23.483], [7.251, 4.499, 19.849], [3.182, 2.785, 21.465], [4.175, 5.66, 12.525], [3.136, 8.04, 23.416], [1.263, 9.973, 15.13], [8.341, 9.625, 19.29], [9.574, 7.794, 19.292], [9.684, 6.284, 23.064], [10.117, 10.13, 18.565], [8.389, 4.537, 23.439], [8.439, 9.795, 21.483], [0.9, 4.418, 18.286], [0.336, 1.035, 23.486], [1.901, 8.064, 19.808], [7.024, 1.039, 21.968], [4.809, 0.631, 18.616], [5.909, 2.788, 21.675], [7.019, 8.039, 21.966], [7.186, 1.15, 15.416], [7.317, 0.226, 13.43], [10.401, 0.426, 11.845], [0.959, 7.932, 14.611], [6.593, 8.938, 14.429], [4.913, 3.06, 16.848], [4.324, 8.25, 19.221], [2.032, 6.193, 14.159], [5.742, 5.101, 16.429], [9.134, 3.628, 15.235], [8.483, 2.207, 16.036], [2.473, 3.787, 13.003], [8.126, 7.616, 15.652], [4.169, 1.139, 15.348], [10.178, 2.588, 11.466], [9.524, 0.775, 13.728], [7.994, 3.021, 11.381], [0.277, 0.914, 14.957], [7.496, 5.637, 15.001], [5.46, 7.227, 15.924], [8.592, 7.273, 11.187]]}, "run_times": ["melt and quench of 2 cells with the learned potential PET-MAD, 64 runs (164 atoms): 2,341 to 5,345 s each on 4 vCPUs (AMD EPYC, Intel Xeon).", "r²SCAN relaxation, 128 runs (164 atoms): 129 to 1,800 s each on 16 vCPUs (AMD EPYC, Intel Xeon).", "HSE06 single point, 4 runs (164 atoms): 453 to 1,175 s each on 16 vCPUs (AMD EPYC, Intel Xeon)."]}